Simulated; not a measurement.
{"formula": "Ti4CoBi2", "space_group": "I4/mcm", "property": "surface energy and work function", "of": {"face": "(1 1 0)", "termination": "half a plane of Bi, with 2 Ti at 1.69 Å beneath it as cut"}, "method": {"name": "r²SCAN on a slab", "program": "dft"}, "notes": ["The cut leaves half of one plane on each side, and a face that ends in a whole plane can have very different values.", "The cut breaks 22.1 Ti–Bi (2.93 to 3.07 Å) and 5.5 Ti–Ti (3.38 Å) bonds per nm², for the two new faces together.", "The slab is bare and stoichiometric. A learned potential (PET-OMat) chose its cut and starting positions, from which r²SCAN relaxed it.", "The values leave out spin–orbit coupling."], "caution": "Some of these results are doubtful; see the notes after them.", "values": {"surface_energy_J_per_m2": null, "work_function_eV": null}, "structure": {"cell": {"a": 10.568, "c": 4.858}, "sites": [["Ti", "16k", 0.0809, 0.1926, 0], ["Co", "4a", 0, 0, 0.25], ["Bi", "8h", 0.1411, 0.6411, 0]], "relaxed_in": "r²SCAN", "starting_structure": "a calculated one from the Materials Project", "slab": {"atoms": 28, "thickness_A": 15.0, "surface_cell": {"a": 4.86, "b": 7.85, "gamma": 72.0}}}, "ground_state": {"method": "r²SCAN", "program": "dft", "energy_above_hull_meV_per_atom": 0, "magnetic_order": "antiferromagnetic", "kind_of_order_is_decided_in_this_method": false}, "notes_on_the_results": {"notes": ["The slab, or the cell that it's set against, may not have kept the crystal's state of spins and orbitals. So its figures are unreliable, and none is given as a value.", "The remaining notes are on the crystal's structure and ground state.", "The magnetic order is undecided, since the lowest states are too close to rank with confidence. DFT often gives a metal weak moments that the real one lacks, so this one's may not be real.", "In its magnetic order, a distortion shifts atoms by up to 0.01 Å, which is averaged out in the structure that is given."], "on_the_method": {"known_error": "None applies, since it gives no value."}}, "run_times": {"this_property": ["The learned potential PET-OMat, first guess at the structure, which DFT may not use (28 atoms): 8 s on 4 vCPUs (AMD EPYC).", "The learned potential PET-OMat, screening and relaxations of candidate slabs, 3 runs (at most 96 atoms): from 71 s (1 face) to 2.5 min (5 faces) on 16 vCPUs (AMD EPYC), summing to 5.6 min.", "r²SCAN relaxation in a fixed cell, 4 runs (spin-polarised, cell with vacuum): from 3.6 min (28 atoms, 64 k-points, 5 steps) to 27 min (84 atoms, 15 k-points, 12 steps) on 16 vCPUs, summing to 48 min.", "r²SCAN single point (28 atoms, 84 k-points, spin-polarised, cell with vacuum): 13 min on 4 vCPUs (Intel Xeon 6975P-C).", "r²SCAN single point, 2 runs (28 atoms, spin-polarised): 7 s (420 k-points) and 9 s (84 k-points, cell with vacuum) on one H100 GPU.", "r²SCAN single point, 4 runs (spin-polarised): from 3.9 min (28 atoms, 420 k-points) to 7.4 min (56 atoms, 36 k-points, cell with vacuum) on 16 vCPUs (Intel Xeon), summing to 23 min.", "Together these used 21 vCPU-hours and 16 s of an H100.", "These runs were for 4 cuts of its faces together."]}}